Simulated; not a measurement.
{"formula": "C6H12Br2N4NiO2", "space_group": "P2_1/c", "property": "refractive index and optical absorption", "method": {"name": "r²SCAN+rVV10 by independent particles, moved to HSE06's gap, without excitons, local fields, phonons or spin–orbit coupling", "program": "dft", "known_error": "We have no test on magnets, and in our tests on 54 other crystals with direct gaps over 1.2 eV, it missed the refractive index measured below the gap by 3% on average."}, "notes": ["In a magnet one shift for all transitions is crude, and those within an ion's own shell, which colour many such crystals, are missing.", "The onsets share the error of HSE06's gap. In our tests on 44 magnetic insulators of 3d metals, HSE06 missed the measured gap, mostly an edge of absorption, by 0.7 eV on average, and was usually too wide.", "The remaining notes are on the crystal's structure and ground state.", "Without a U, the gap in r²SCAN+rVV10 of a compound with moments on an open d shell can be several times too narrow.", "r²SCAN+rVV10 can choose the wrong magnetic order, or give one to a crystal that really has none."], "caution": "Some of these results are doubtful; see the notes after them.", "values": {"refractive_index_at_long_wavelengths": 1.66, "electronic_permittivity": 2.77, "refractive_index_at_589_nm": 1.69, "refractive_index_at_589_nm_by_polarisation": {"at 33° from c": 1.66, "along b": 1.67, "at 39° from a": 1.72}, "birefringence_at_long_wavelengths": 0.059, "birefringence_at_589_nm": 0.063, "abbe_number": 45, "onset_of_direct_absorption_at_1_per_μm_eV": 4.54, "onset_above_band_gap_eV": 0.0, "onset_of_direct_absorption_at_10_per_μm_eV": 6.01, "direct_absorption_at_589_nm_per_μm": 0, "efficiency_of_an_ideal_solar_cell_0.5_μm_thick_by_direct_absorption_percent": 0.0}, "structure": {"cell": {"a": 7.644, "b": 9.387, "c": 8.252, "beta": 95.86}, "sites": [["Ni", "2a", 0, 0, 0], ["C", "4e", 0.3277, 0.0179, 0.2463], ["C", "4e", 0.356, 0.1403, 0.0287], ["C", "4e", 0.4945, 0.0715, 0.2625], ["O", "4e", 0.0891, 0.0241, 0.7718], ["N", "4e", 0.2424, 0.0612, 0.0996], ["N", "4e", 0.4905, 0.6493, 0.3762], ["H", "4e", 0.0355, 0.0999, 0.702], ["H", "4e", 0.0775, 0.5621, 0.205], ["H", "4e", 0.2643, 0.5495, 0.8285], ["H", "4e", 0.3322, 0.1902, 0.9109], ["H", "4e", 0.3784, 0.6959, 0.4079], ["H", "4e", 0.3976, 0.5608, 0.1437], ["Br", "4e", 0.1013, 0.7364, 0.0111]], "relaxed_in": "r²SCAN+rVV10", "starting_structure": "a measured one from the Crystallography Open Database"}, "ground_state": {"method": "r²SCAN+rVV10", "program": "dft", "energy_above_hull_meV_per_atom": 145, "magnetic_order": "antiferromagnetic"}, "notes_on_the_results": {"notes": ["Every transition is moved up by 1.95 eV, which makes the least direct gap 4.53 eV, as in HSE06. That is also its band gap.", "The transition across r²SCAN+rVV10's least direct gap, at Γ, is forbidden or nearly so: its Kane energy 2|p|²/m is under 0.01 eV. The first transition at that point whose mean Kane energy is 1 eV or more lies 1.57 eV higher.", "Some polarisation reaches 1 per μm at 4.53 eV, but from 4.60 to 5.00 eV none does, and only at 5.44 eV do they all. The first polarisation lies along b and the last along a, 90° apart. In between, the strongest absorption falls back to 0.00 per μm, at 4.70 eV.", "Up to 12 eV, the mean ε₂, smoothed by 0.1 eV, has 5 peaks, of which the lowest in energy and the most prominent are 1.1 at 6.2 eV, 3.1 at 7.5 eV, 3.3 at 8.3 eV and 2.6 at 9.4 eV.", "A weaker band lies below the main absorption, and the onset at 1 per μm may be either's."]}, "run_times": {"this_property": ["HSE06 single point with band energies (54 atoms, 16 k-points, bands at 6 k-points, spin-polarised): 57 s on 32 vCPUs (AMD EPYC).", "r²SCAN+rVV10 single point with independent-particle optics (54 atoms, 72 k-points, 36-point k-mesh for the optics, 248 bands, k·p interpolation between the k-points, spin-polarised): 2.4 min on 16 vCPUs (Intel Xeon).", "r²SCAN+rVV10 single point with independent-particle optics (54 atoms, 72 k-points, 1 k-point for the optics, 88 empty bands, spin-polarised): 3.1 min on 16 vCPUs (Intel Xeon).", "Together these used 2.0 vCPU-hours."]}}